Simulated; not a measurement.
{"formula": "Ba2CuAs3", "space_group": "Fmmm", "property": "Bader charges", "method": {"name": "r²SCAN+rVV10, with Bader's analysis of the density", "program": "our DFT code", "known_error": "In our tests on over 100 crystals, our DFT code's and VASP's mean charges of an element differed by 0.01 e in the median, and by about 0.3 e at most, in perchlorates, where our DFT code's match a calculation with all the electrons."}, "notes": ["Sites are numbered by element in the order of the structure's list, and are given only where an element's atoms differ by 0.05 e or more.", "A Bader charge is not an oxidation state: in a salt it's usually smaller, and in an alloy it also counts how the atoms share the space.", "Our own script averages the atoms' charges, and gives any maximum of the density on a bond between two like atoms of a non-metal or metalloid to those atoms.", "Electrons between the atoms, as in an electride, count as an atom's unless the density has a maximum there."], "structure": {"cell": {"a": 9.242, "b": 9.448, "c": 14.781}, "sites": [["Ba", "8f", 0.25, 0.25, 0.25], ["Ba", "8g", 0.2248, 0, 0], ["Cu", "8i", 0, 0, 0.3312], ["As", "8i", 0, 0, 0.1744], ["As", "16m", 0, 0.2099, 0.4161]], "relaxed_in": "r²SCAN+rVV10", "starting_structure": "a calculated one from the Alexandria database"}, "values": {"mean_charges_e": {"Ba": 1.32, "Cu": -0.1, "As": -0.85}, "charges_of_unlike_sites_e": {"As1": -0.95, "As2": -0.8}, "mean_basin_volumes_Å3": {"Ba": 27.2, "Cu": 18.2, "As": 29.6}}, "ground_state": {"method": "r²SCAN+rVV10", "program": "our DFT code", "energy_above_hull_meV_per_atom": 57, "magnetic_order": "none"}, "run_times": {"this_property": ["Our DFT code, r²SCAN+rVV10 single point with Bader charges (12 atoms, 288 k-points): 20 s on 16 vCPUs (AMD EPYC)."]}}